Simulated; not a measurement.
{"formula": "Co3Ti(PO4)4", "space_group": "Pm", "property": "relaxed structure and formation energy", "method": {"name": "r²SCAN+U (U = 2.3 eV on Co and 1.4 eV on Ti)", "program": "dft", "known_error": "On oxides and halides with a U in our tests, it missed measured formation enthalpies by 0.03 eV per atom and volumes by 1% on average. Its competing phases and elements may have used any of our builds. Put on one zero, their energies agreed within 0.13 meV per atom in nine of ten, but about one magnetic run in fifty ended in another state."}, "notes": ["A learned potential took the relaxation's first steps, and DFT finished it. No distortion of lower symmetry was looked for, except any that an order of spins or orbitals brings, so the crystal may be unstable against one.", "The hull is built from a list of measured and predicted phases of these elements, in the same method. Most of those were relaxed by a learned potential and then loosely by DFT, which in a few left the potential's cell as it was.", "The energies of the metals with a U, and of O₂, F₂ and Cl₂, each have a shift that is fitted to measured formation enthalpies.", "A label such as Co1 counts that element's sites, in the structure's order.", "The formation energy is relative to Co's fitted energy, Ti's fitted energy, black P (measured enthalpies usually start from red P or else from white P, which lies higher) and O₂'s fitted energy.", "Its gap is called direct or indirect in the zone of the magnetic cell, which is twice as large as the crystal's primitive cell and folds its bands.", "In our tests on oxides, the gap in r²SCAN with a U missed measured ones by 0.5 eV on average, and was about as often too wide as too narrow.", "r²SCAN+U can choose the wrong magnetic order, or give one to a crystal that really has none."], "caution": "Some of these results are doubtful; see the notes after them.", "structure": {"cell": {"a": 4.798, "b": 5.805, "c": 9.795, "beta": 91.22}, "sites": [["Co", "1a", 0, 0, 0], ["Co", "1a", 0.4038, 0, 0.4971], ["Co", "1b", 0.5221, 0.5, 0.0486], ["Ti", "1b", 0.9136, 0.5, 0.5501], ["P", "1a", 0.5546, 0, 0.1781], ["P", "1a", 0.8836, 0, 0.6831], ["P", "1b", 0.0693, 0.5, 0.8716], ["P", "1b", 0.3316, 0.5, 0.3665], ["O", "1a", 0.1921, 0, 0.6672], ["O", "1a", 0.2395, 0, 0.1509], ["O", "1a", 0.6189, 0, 0.3279], ["O", "1a", 0.8075, 0, 0.8348], ["O", "1b", 0.1216, 0.5, 0.7163], ["O", "1b", 0.2897, 0.5, 0.2143], ["O", "1b", 0.6406, 0.5, 0.4069], ["O", "1b", 0.7571, 0.5, 0.8896], ["O", "2c", 0.1791, 0.299, 0.4408], ["O", "2c", 0.2217, 0.2943, 0.9415], ["O", "2c", 0.6986, 0.207, 0.1031], ["O", "2c", 0.7378, 0.2098, 0.6097]], "relaxed_in": "r²SCAN+U (U = 2.3 eV on Co and 1.4 eV on Ti)", "before_relaxation": {"source": "a calculated one from the Alexandria database", "space_group": "Pm", "cell": {"a": 4.908, "b": 5.934, "c": 9.834, "beta": 90.27}, "sites": [["Co", "1a", 0, 0, 0], ["Co", "1a", 0.4171, 0, 0.4948], ["Co", "1b", 0.5083, 0.5, 0.0378], ["Ti", "1b", 0.9193, 0.5, 0.5438], ["P", "1a", 0.5625, 0, 0.1703], ["P", "1a", 0.8937, 0, 0.6775], ["P", "1b", 0.0653, 0.5, 0.8701], ["P", "1b", 0.3458, 0.5, 0.364], ["O", "1a", 0.1986, 0, 0.6601], ["O", "1a", 0.2521, 0, 0.1408], ["O", "1a", 0.6098, 0, 0.3222], ["O", "1a", 0.8155, 0, 0.8294], ["O", "1b", 0.1077, 0.5, 0.7138], ["O", "1b", 0.3171, 0.5, 0.2098], ["O", "1b", 0.6486, 0.5, 0.4055], ["O", "1b", 0.7549, 0.5, 0.894], ["O", "2c", 0.1904, 0.3016, 0.436], ["O", "2c", 0.214, 0.2964, 0.9371], ["O", "2c", 0.7096, 0.204, 0.099], ["O", "2c", 0.7517, 0.2075, 0.6031]]}}, "values": {"formation_energy_eV_per_atom": -2.209, "energy_above_hull_meV_per_atom": 47, "band_gap_eV": 0.78, "gap_is_direct": false, "least_direct_gap_eV": 0.84, "density_g_per_cm3": 3.68, "volume_Å3_per_atom": 11.36, "magnetic_order": "antiferromagnetic", "kind_of_order_is_decided_in_this_method": false, "net_moment_μB_per_formula_unit": 0.0, "dimensions_of_bonding": 3, "is_polar": true, "nearest_neighbours_Å": {"P–O": 1.49, "Co–O": 1.85, "Ti–O": 1.89}, "neighbours": {"Co1": "6 O (2 at 1.85, 2 at 2.10 and 2 at 2.15 Å, the nearest two 172° apart) [CoO₆ octahedron, uneven bonds, angles 68 to 109°]", "Co2": "6 O (2 at 1.97, 2 at 2.11 and 2 at 2.28 Å) [CoO₆ octahedron, uneven bonds, angles 65 to 111°]", "Co3": "6 O at 1.94 to 2.13 Å [CoO₆ octahedron, angles 68 to 120°]", "Ti": "6 O at 1.89 to 2.05 Å [TiO₆ octahedron, angles 70 to 117°]", "P1, P2, P3 and P4": "4 O at 1.49 to 1.58 Å", "O1, O2, O3, O4, O6 and O8": "1 P at 1.49 to 1.54 Å and 1 Co at 1.85 to 1.99 Å (P–O–Co 128 to 138°)", "O5 and O7": "1 P at 1.53 to 1.55 Å and 1 Ti at 1.89 to 1.90 Å (P–O–Ti 139 to 147°)", "O9 and O12": "1 P at 1.56 to 1.57 Å, 1 Ti at 1.98 to 2.05 Å and 1 Co at 2.11 to 2.28 Å", "O10 and O11": "1 P at 1.55 to 1.58 Å and 2 Co at 1.97 to 2.15 Å"}, "shortest_distances_of_other_pairs_Å": {"Co–Co": 3.74, "Co–Ti": 3.78}, "lowest_mixture_of_other_formulas": [{"formula": "Co3(PO4)2", "space_group": "P2_1/c", "share_of_atoms": 0.542, "formation_energy_eV_per_atom": -2.041, "structure_is_from": "the Materials Project"}, {"formula": "TiP2O7", "space_group": "P2_1/c", "share_of_atoms": 0.417, "formation_energy_eV_per_atom": -2.761, "structure_is_by_analogy": true}, {"formula": "O2", "share_of_atoms": 0.042}], "energy_above_that_mixture_meV_per_atom": 47}, "notes_on_the_results": {"notes": ["Through their 6 O, Co1 and Co3 each share an edge with 1 P, and corners with 4 Co (Co–O–Co 130 to 132°) and 4 P. Through its 6 O, Co2 shares an edge with 1 P, and corners with 4 Ti and 4 P. Through its 6 O, Ti shares an edge with 1 P, and corners with 4 Co and 4 P. Through its 4 O, each P shares edges with 0 to 1 Co and 0 to 1 Ti, and corners with 2 to 4 Co and 0 to 2 Ti.", "No other structure of this formula was found to lie lower.", "Against the structure on which the magnetic orders were first compared, the lowest one's relaxation strains the crystal by up to 1.2% and shifts atoms by up to 0.08 Å.", "Occupations of the d shells' natural orbitals, out of 1 for each spin, with U = 2.3 eV on Co and 1.4 eV on Ti: Co1, majority 1.00 × 3, 0.99 × 2 and minority 1.00, 0.32, 0.20, 0.18, 0.16; Co2, majority 1.00 × 3, 0.99, 0.98 and minority 0.99 × 2, 0.13, 0.07, 0.03; Co3, majority 1.00 × 3, 0.99 × 2 and minority 1.00, 0.30 × 2, 0.13, 0.12; Ti, 0.27, 0.26, 0.18, 0.16 × 2 in both spins.", "The electrons with a U may settle in several states, and this is the lowest that a search found in this cell."]}, "run_times": {"relaxation_and_ground_state": ["The learned potential PET-OMat, first guess at the structure, which DFT may not use (24 atoms): 16 s on 4 vCPUs (AMD EPYC).", "r²SCAN+U single point, 4 runs (24 atoms): from 36 s (72 k-points, light settings) to 72 s (36 k-points, spin-polarised) on 4 vCPUs (AMD EPYC), summing to 3.5 min.", "r²SCAN+U single point, 30 runs (spin-polarised): from 17 s (24 atoms, 72 k-points, light settings) to 77 s (48 atoms, 40 k-points, light settings) on 16 vCPUs (AMD EPYC), summing to 22 min.", "r²SCAN+U search for the lowest filling of the orbitals (24 atoms, 12 k-points, spin-polarised, light settings): 7.6 min on 4 vCPUs (AMD EPYC).", "r²SCAN+U search for the lowest filling of the orbitals (48 atoms, 9 k-points, spin-polarised, light settings): 2.0 min on 16 vCPUs (AMD EPYC).", "r²SCAN+U relaxation, 7 runs: from 24 s (24 atoms, 150 k-points, 2 steps) to 6.1 min (48 atoms, 84 k-points, spin-polarised, 21 steps) on 16 vCPUs (AMD EPYC), summing to 16 min.", "r²SCAN+U single point, 4 runs (spin-polarised): from 50 s (48 atoms, 12 k-points, light settings) to 3.9 min (24 atoms, 168 k-points) on 16 vCPUs (AMD EPYC), summing to 12 min.", "r²SCAN+U single point with band energies, 2 runs (48 atoms, 84 k-points, spin-polarised): 68 s (bands at 25 k-points) and 2.1 min (bands at 84 k-points) on 16 vCPUs (AMD EPYC).", "Together these used 16 vCPU-hours."]}}